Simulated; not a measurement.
{"formula": "YTi2", "space_group": "Cmcm", "property": "Bader charges", "method": {"name": "r²SCAN, with Bader's analysis of the density", "program": "our DFT code", "known_error": "In our tests on over 100 crystals, our DFT code's and VASP's mean charges of an element differed by 0.01 e in the median, and by about 0.3 e at most, in perchlorates, where our DFT code's match a calculation with all the electrons."}, "notes": ["A Bader charge is not an oxidation state: in a salt it's usually smaller, and in an alloy it also counts how the atoms share the space.", "Our own script averages the atoms' charges, and gives any maximum of the density on a bond between two like atoms of a non-metal or metalloid to those atoms.", "Electrons between the atoms, as in an electride, count as an atom's unless the density has a maximum there.", "The remaining notes are on the crystal's structure and ground state.", "r²SCAN can give a metal moments that are too large, or that the real one lacks, and can choose the wrong order."], "values": {"mean_charges_e": {"Y": 1.16, "Ti": -0.58}, "mean_basin_volumes_Å3": {"Y": 19.6, "Ti": 24.0}}, "structure": {"cell": {"a": 10.768, "b": 5.184, "c": 4.85}, "sites": [["Y", "4c", 0, 0.2286, 0.25], ["Ti", "8g", 0.1976, 0.6914, 0.25]], "relaxed_in": "r²SCAN", "starting_structure": "a calculated one from the Open Quantum Materials Database"}, "ground_state": {"method": "r²SCAN", "program": "our DFT code", "energy_above_hull_meV_per_atom": 144, "magnetic_order": "antiferromagnetic"}, "run_times": {"this_property": ["Our DFT code, r²SCAN single point with Bader charges (6 atoms, 640 k-points, spin-polarised): 26 s on 16 vCPUs (AMD EPYC)."]}}